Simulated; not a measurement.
{"subject": "A step of wet etching: the Si–O bond of Si(CH₃)₃–OSiH₃, attacked in water by OH⁻, with 3 further water molecules", "context": "The cluster is a free molecule that stands for one site of a low-k organosilicate, with no lattice to hold it. The etchant is met in TMAH, KOH and ammonia baths. Clusters and etchants are crossed systematically, so this needn't be a workable etch, and one step's rate isn't a film's etch rate.", "cluster_smiles": "C[Si:1](C)(C)[O:2][SiH3]", "etchant_smiles": "[OH-:3]", "numbered_atoms": "1 is the centre, 2 leaves it, and 3 or an atom like it attacks. Protons on N, O, S and halogens are free to move, so the names are of the starting forms.", "total_charge": -1, "method": {"search": "A learned potential (OrbMol-v2), with a correction for the solvent that we fitted to DFT, searched at random for the complexes, intermediates and saddles, with protons passing directly or by way of the other molecules. It kept only paths on which the named etchant breaks the named bond, though a water may bind the centre too, and which leave the cluster's other bonds whole. So an attack by another of the molecules, on another bond or on a capping group may be faster. Most of that search ran on a quicker network that we taught to copy the potential, which then refined the lowest. All structures are closed shells, so no path by way of radicals, or of the solid's own electrons and holes, was searched.", "structures_and_vibrations": "B3LYP-D4 in PySCF, in a C-PCM continuum of water with SMD's radii (but at least 2 Å for metals), then converged the lowest candidates, followed each saddle downhill to both its ends by relaxations in short steps, and gave the vibrations, by differences of its forces. Its basis is def2-SVP on H to F, and def2-TZVP on heavier atoms without the main groups' f functions, with diffuse functions on N, chalcogens and halogens. Every structure, vibration and energy here is from DFT or beyond. ", "energies": "Final energies are single points by PySCF, in the def2-TZVPD basis with density fitting, in SMD's continuum of water at 25 °C, with SMD18's radii for Br and I and at least 2 Å for each metal. Elements past Kr have def2's scalar-relativistic core potentials, and there is no other relativity, no spin–orbit coupling and no counterpoise correction. The second continuum is C-PCM, with 1.2 times the van der Waals radii (1.32 Å for H, and at least 2.4 Å for metals) and no surface tensions. The values in a vacuum are on the same structures. There most ions with two or more negative charges don't bind their last electrons, which only the basis holds in. CCSD(T) is a composite estimate of its basis limit in a vacuum, with ωB97M-V's solvation energy added: Hartree–Fock in quadruple zeta, MP2's correlation extrapolated from triple and quadruple zeta (both by PySCF), and Psi4's DLPNO-CCSD(T) less its local MP2 in triple zeta, with its normal cut-offs, but for a tight one on pairs and looser ones on triples. The bases are jun-cc-pV(n+d)Z for H, B to F and Al to Cl, cc-pwCVnZ for the d block, and aug-cc-pwCVnZ less its highest diffuse shell for the heavier p block, with core potentials from Cu on. The d block's outer cores and the heavier p block's d shells are correlated, and other cores are frozen. On 14 small reactions of ours, the local approximation was 0.014 eV (0.6% of their mean size) from canonical CCSD(T) on average, and at most 0.04 eV (3%), and bound every complex a little too weakly.", "charges_and_bond_orders": "Charges, Wiberg's bond orders (both in intrinsic atomic orbitals) and frontier levels are ωB97M-V's in SMD. Atoms are numbered by their lines in that point's own structure, and angles are in degrees.", "free_energies": "A free energy adds to each method's energy the zero-point and thermal terms of a rigid rotor and harmonic oscillator, with Grimme's free-rotor entropy for soft modes, at 1 mol/L. Each state is the lowest arrangement that was found for it, with no symmetry number or entropy of conformers, so values are for one bond. Changes of conformer and of hydrogen bonds, the moves of protons away from an intermediate's centre or within the reactants' and products' complexes, and a metal's uptake of water are all taken to be fast.", "barriers_and_rates": "The barrier is the largest rise in free energy along the path, from the separate reactants, their complex, or any intermediate that is reached before that rise's top. B3LYP-D4, with estimated thermal terms, judges which minima off the path are so reached. But where such a minimum seemed deep enough to raise the barrier, and its way in lay within about 30 kJ/mol of that top, ωB97M-V at 25 °C settles it for all methods. Every method's barrier is along the path that is lowest by ωB97M-V, which needn't be its own lowest. Rates are Eyring's, with no tunnelling or recrossing. The continuum is that of pure water at 25 °C at every temperature, which is a rough stand-in for a hot or concentrated bath, and its own entropy is counted in the energy. Bringing molecules together costs a gas's entropy here, so a barrier from the separate reactants probably grows too fast with temperature, by roughly 15 kJ/mol in 100 K, and these rates give no reliable activation energy."}, "known_errors": "These calculations missed their check against measurements, in every method. On 31 measured rates of molecules in water, ωB97M-V's barriers are 13 kJ/mol (17%) off on average, which is over a hundredfold in rate. It orders 49 of 53 clearly different pairs of molecules' rates rightly, but its differences are about as far off as the measured ones are large. Against 19 etch rates of Si, Ge and their compounds, each taken as one site's barrier, it's 27 kJ/mol (30%) off, and orders only 16 of 21 clear pairs rightly, so it doesn't predict selectivities. Its 22 activation energies are 30 kJ/mol (51%) too low on average. No molecule tested an oxidation, fluoride's attack on Si, or any bond of Si or Ge but Si–O, and nothing tested HfO₂, ZrO₂, a low-k film or any III–V compound but AlN. For Si–O bonds, ωB97M-V's barriers are 13 kJ/mol (19%) too high on average for four methylsiloxanes with H₃O⁺ and OH⁻, but 30 (30%) too low against six etch rates of silica. Water's own path also runs in such a bath, so a barrier above water's doesn't mean that this etchant slows the step. In our own tests, three new searches in place of the one, with an earlier and less thorough way of following them up, moved 102 barriers by 4 kJ/mol (6%) on average, 13 of them by over 10, and by at most 26. Converging and vibrating the structures again in a triple-zeta basis on every atom moved 21 smaller cases' barriers by 1.2 kJ/mol (1.4%) on average, and by at most 4. The forces leave out the grid's response. Adding it, on a finer grid, moved 34 structures' free energies by 0.3 kJ/mol on average (0.4% of a typical barrier), and by at most 3.", "separate_reactants": {"about": "The zero of every level is the cluster alone at 1 mol/L, and the etchant together with its waters at 1 mol/L, each in the continuum.", "cluster": {"centre": "Si2", "centre's_charge": 1.59, "centre's_neighbours": [{"atoms": "Si2–O5", "group": "O(Si), which leaves", "length_ang": 1.673, "bond_order": 0.7, "charge": -1.01, "hydrogen_bonds_accepted": 0}, {"atoms": "Si2–C1", "group": "CH₃", "length_ang": 1.865, "bond_order": 0.82, "charge": -0.92, "angle_from_the_leaving_atom": 108}, {"atoms": "Si2–C3", "group": "CH₃", "length_ang": 1.862, "bond_order": 0.84, "charge": -0.91, "angle_from_the_leaving_atom": 107}, {"atoms": "Si2–C4", "group": "CH₃", "length_ang": 1.865, "bond_order": 0.82, "charge": -0.92, "angle_from_the_leaving_atom": 108}], "highest_filled_eV": -10.222, "lowest_empty_eV": 1.002}, "etchant_with_its_waters": {"molecules": "OH⁻ + 3 H₂O", "highest_filled_eV": -9.85}}, "mechanism": "associative: the centre takes a new group, and the bond breaks afterwards", "lowest_path_found": [{"point": "the reactants' complex", "molecules": "Si₂C₃H₁₂O + OH⁻ + 3 H₂O", "free_energy_at_25_C_kJ_per_mol": {"ωB97M-V": 35.8, "PBE0-D3(BJ)": 36.5, "r²SCAN-D4": 33.7, "LC-ωPBE-D3(BJ)": 38.3, "CCSD(T)": 37.8, "ωB97M-V in C-PCM": 41.7}, "energy_without_thermal_terms_by_ωB97M-V_kJ_per_mol": -25.1, "centre": "Si2", "centre's_charge": 1.57, "centre's_neighbours": [{"atoms": "Si2–O5", "group": "O(Si), which leaves", "length_ang": 1.693, "bond_order": 0.67, "charge": -0.99, "hydrogen_bonds_accepted": 2}, {"atoms": "Si2–C1", "group": "CH₃", "length_ang": 1.863, "bond_order": 0.84, "charge": -0.91, "angle_from_the_leaving_atom": 108}, {"atoms": "Si2–C3", "group": "CH₃", "length_ang": 1.862, "bond_order": 0.84, "charge": -0.91, "angle_from_the_leaving_atom": 107}, {"atoms": "Si2–C4", "group": "CH₃", "length_ang": 1.859, "bond_order": 0.85, "charge": -0.9, "angle_from_the_leaving_atom": 107}], "imaginary_modes_counted_as_real_per_cm": ["47i"]}, {"point": "saddle 1", "what": "Between the two ends of its descents, Si2–O10 forms.", "unstable_mode_per_cm": "112i", "that_mode_mostly_changes": ["Si2–O10"], "free_energy_at_25_C_kJ_per_mol": {"ωB97M-V": 71.2, "PBE0-D3(BJ)": 77.8, "r²SCAN-D4": 70.6, "LC-ωPBE-D3(BJ)": 80.1, "CCSD(T)": 76.5, "ωB97M-V in C-PCM": 69.5}, "energy_without_thermal_terms_by_ωB97M-V_kJ_per_mol": 3.5, "centre": "Si2", "centre's_charge": 1.53, "centre's_neighbours": [{"atoms": "Si2–O5", "group": "O(Si), which leaves", "length_ang": 1.751, "bond_order": 0.58, "charge": -1.03, "hydrogen_bonds_accepted": 0}, {"atoms": "Si2–C1", "group": "CH₃", "length_ang": 1.879, "bond_order": 0.83, "charge": -0.88, "angle_from_the_leaving_atom": 98}, {"atoms": "Si2–C3", "group": "CH₃", "length_ang": 1.88, "bond_order": 0.83, "charge": -0.89, "angle_from_the_leaving_atom": 98}, {"atoms": "Si2–C4", "group": "CH₃", "length_ang": 1.883, "bond_order": 0.83, "charge": -0.88, "angle_from_the_leaving_atom": 100}, {"atoms": "Si2–O10", "group": "OH", "length_ang": 2.422, "bond_order": 0.18, "charge": -0.89, "hydrogen_bonds_accepted": 2, "angle_from_the_leaving_atom": 180}]}, {"point": "intermediate 1", "what": "an adduct", "molecules": "Si₂C₃H₁₃O₂⁻ + 3 H₂O", "free_energy_at_25_C_kJ_per_mol": {"ωB97M-V": 62.7, "PBE0-D3(BJ)": 74.5, "r²SCAN-D4": 67.7, "LC-ωPBE-D3(BJ)": 74.3, "CCSD(T)": 66.5, "ωB97M-V in C-PCM": 62.7}, "energy_without_thermal_terms_by_ωB97M-V_kJ_per_mol": -13.1, "centre": "Si2", "centre's_charge": 1.51, "centre's_neighbours": [{"atoms": "Si2–O5", "group": "O(Si), which leaves", "length_ang": 1.997, "bond_order": 0.36, "charge": -1.02, "hydrogen_bonds_accepted": 1}, {"atoms": "Si2–C1", "group": "CH₃", "length_ang": 1.896, "bond_order": 0.81, "charge": -0.88, "angle_from_the_leaving_atom": 88}, {"atoms": "Si2–C3", "group": "CH₃", "length_ang": 1.896, "bond_order": 0.82, "charge": -0.87, "angle_from_the_leaving_atom": 86}, {"atoms": "Si2–C4", "group": "CH₃", "length_ang": 1.892, "bond_order": 0.81, "charge": -0.88, "angle_from_the_leaving_atom": 90}, {"atoms": "Si2–O7", "group": "OH", "length_ang": 1.857, "bond_order": 0.48, "charge": -0.92, "hydrogen_bonds_accepted": 1, "angle_from_the_leaving_atom": 173}]}, {"point": "saddle 2", "what": "Between the two ends of its descents, Si2–O5 breaks.", "unstable_mode_per_cm": "107i", "that_mode_mostly_changes": ["Si2–O5"], "free_energy_at_25_C_kJ_per_mol": {"ωB97M-V": 65.4, "PBE0-D3(BJ)": 76.8, "r²SCAN-D4": 69.9, "LC-ωPBE-D3(BJ)": 77.5, "CCSD(T)": 70.3, "ωB97M-V in C-PCM": 66.0}, "energy_without_thermal_terms_by_ωB97M-V_kJ_per_mol": -8.5, "centre": "Si2", "centre's_charge": 1.52, "centre's_neighbours": [{"atoms": "Si2–O5", "group": "O(Si), which leaves", "length_ang": 2.299, "bond_order": 0.21, "charge": -1.05, "hydrogen_bonds_accepted": 1}, {"atoms": "Si2–C1", "group": "CH₃", "length_ang": 1.884, "bond_order": 0.83, "charge": -0.88, "angle_from_the_leaving_atom": 83}, {"atoms": "Si2–C3", "group": "CH₃", "length_ang": 1.883, "bond_order": 0.84, "charge": -0.87, "angle_from_the_leaving_atom": 81}, {"atoms": "Si2–C4", "group": "CH₃", "length_ang": 1.882, "bond_order": 0.83, "charge": -0.88, "angle_from_the_leaving_atom": 86}, {"atoms": "Si2–O7", "group": "OH", "length_ang": 1.786, "bond_order": 0.56, "charge": -0.91, "hydrogen_bonds_accepted": 1, "angle_from_the_leaving_atom": 173}]}, {"point": "the products' complex", "molecules": "SiC₃H₁₀O + SiH₃O⁻ + 3 H₂O", "free_energy_at_25_C_kJ_per_mol": {"ωB97M-V": 2.6, "PBE0-D3(BJ)": 1.3, "r²SCAN-D4": -2.9, "LC-ωPBE-D3(BJ)": 7.1, "CCSD(T)": 2.3, "ωB97M-V in C-PCM": 3.2}, "energy_without_thermal_terms_by_ωB97M-V_kJ_per_mol": -62.6, "centre": "Si2", "centre's_charge": 1.59, "centre's_neighbours": [{"atoms": "Si2–O5", "group": "O(Si), which leaves", "length_ang": 3.681, "bond_order": 0, "charge": -1.03, "hydrogen_bonds_accepted": 3}, {"atoms": "Si2–C1", "group": "CH₃", "length_ang": 1.867, "bond_order": 0.82, "charge": -0.91}, {"atoms": "Si2–C3", "group": "CH₃", "length_ang": 1.871, "bond_order": 0.81, "charge": -0.92}, {"atoms": "Si2–C4", "group": "CH₃", "length_ang": 1.869, "bond_order": 0.82, "charge": -0.91}, {"atoms": "Si2–O7", "group": "OH", "length_ang": 1.669, "bond_order": 0.76, "charge": -0.92, "hydrogen_bonds_accepted": 1}]}], "barrier": {"at_25_C_kJ_per_mol": {"ωB97M-V": 71.2, "PBE0-D3(BJ)": 77.8, "r²SCAN-D4": 70.6, "LC-ωPBE-D3(BJ)": 80.1, "CCSD(T)": 76.5, "ωB97M-V in C-PCM": 69.5}, "range_over_the_methods_kJ_per_mol": 10.6, "that_range_as_percent_of_ωB97M-V's_barrier": 15, "by_ωB97M-V_it_runs": "from the separate reactants to saddle 1", "its_parts_by_ωB97M-V_kJ_per_mol": {"energy_in_a_vacuum": -57.9, "the_continuum": 61.4, "zero_point_energy": 11.1, "thermal_enthalpy": -2.8, "minus_T_times_entropy": 59.4}, "the_same_rise_by_the_structures'_B3LYP-D4_kJ_per_mol": 84.5}, "rates": [{"celsius": 25, "barrier_by_ωB97M-V_kJ_per_mol": 71.2, "log10_of_the_rate_per_second_with_1_mol_per_L_of_etchant": {"ωB97M-V": 0.3, "PBE0-D3(BJ)": -0.8, "r²SCAN-D4": 0.4, "LC-ωPBE-D3(BJ)": -1.2, "CCSD(T)": -0.6, "ωB97M-V in C-PCM": 0.6}, "log10_of_the_dilute_rate_constant_from_the_separate_reactants_by_ωB97M-V_L_per_mol_s": 0.3}, {"celsius": 80, "barrier_by_ωB97M-V_kJ_per_mol": 82.1, "log10_of_the_rate_per_second_with_1_mol_per_L_of_etchant": {"ωB97M-V": 0.7, "PBE0-D3(BJ)": -0.3, "r²SCAN-D4": 0.8, "LC-ωPBE-D3(BJ)": -0.6, "CCSD(T)": -0.1, "ωB97M-V in C-PCM": 1.0}}], "net_reaction": {"about": "That bond's reaction with the neutral reagent, between separate molecules in the continuum with no explicit water, each at 1 mol/L but for water, which is pure. Against eight measured equilibria, ωB97M-V's net reactions are 28 kJ/mol (109%) too favourable for the four in which HF replaces a borate's OH, and 6 (47%) off on average for the rest.", "smiles": "C[Si](C)(C)O[SiH3] + O >> C[Si](C)(C)O + O[SiH3]", "free_energy_at_25_C_kJ_per_mol": {"ωB97M-V": 7.7, "PBE0-D3(BJ)": 8.8, "r²SCAN-D4": 7.4, "LC-ωPBE-D3(BJ)": 10.3, "CCSD(T)": 9.7, "ωB97M-V in C-PCM": 8.1}, "energy_without_thermal_terms_by_ωB97M-V_kJ_per_mol": 21.9}, "starts_in_the_search": 10548, "series": ["Si–OSiH₃, with OH or CH₃ on the centre, in which what changes is the number of CH₃ groups on the centre", "Si–OSiH₃, with F or CH₃ on the centre, in which what changes is the number of CH₃ groups on the centre", "Si–OSiH₃, with OSiH₃ or CH₃ on the centre, in which what changes is the number of CH₃ groups on the centre", "Si(CH₃)₂R–OSiH₃, in which what changes is the group R on the centre", "Si(CH₃)₃–OSiH₃ with each etchant"], "structures_ang": {"the separate cluster": ["C 0.764 1.252 1.228", "Si 0.421 -0.185 0.090", "C 1.201 -1.754 0.718", "C 0.972 0.202 -1.650", "O -1.230 -0.450 0.065", "Si -2.669 0.259 -0.264", "H 1.847 1.455 1.278", "H 0.409 1.042 2.251", "H 0.264 2.168 0.873", "H 2.298 -1.651 0.758", "H 0.963 -2.605 0.058", "H 0.844 -1.995 1.733", "H 0.472 1.108 -2.032", "H 0.740 -0.631 -2.334", "H 2.061 0.376 -1.682", "H -2.909 1.408 0.646", "H -3.740 -0.747 -0.069", "H -2.708 0.747 -1.667"], "the reactants' complex": ["C 2.509 -1.865 -0.305", "Si 1.151 -0.663 -0.732", "C 1.514 0.233 -2.323", "C -0.516 -1.485 -0.771", "O 1.090 0.500 0.496", "Si 2.207 1.385 1.336", "O -1.048 -0.082 2.501", "O -1.250 2.221 -0.209", "O -3.081 0.968 1.206", "O -4.369 -0.807 -0.182", "H 2.315 -2.357 0.662", "H 3.487 -1.360 -0.245", "H 2.582 -2.648 -1.079", "H 2.477 0.766 -2.267", "H 1.568 -0.480 -3.163", "H 0.726 0.969 -2.550", "H -1.317 -0.752 -0.950", "H -0.730 -2.005 0.176", "H -0.545 -2.229 -1.584", "H 3.272 1.868 0.424", "H 1.503 2.536 1.945", "H 2.818 0.552 2.400", "H -0.337 0.027 1.847", "H -0.452 1.708 0.006", "H -1.855 0.326 2.047", "H -3.643 1.557 1.730", "H -1.978 1.775 0.334", "H -3.883 -0.091 0.359", "H -4.213 -0.567 -1.107"], "saddle 1": ["C -0.231 2.365 -0.398", "Si 0.657 0.796 0.134", "C 0.570 -0.697 -1.005", "C 0.865 0.488 1.980", "O 2.289 1.291 -0.263", "Si 3.760 0.606 -0.340", "O -1.566 -2.337 1.358", "O -2.983 -2.769 -1.025", "O -3.062 0.011 -1.424", "O -1.606 0.119 0.667", "H -0.918 2.159 -1.234", "H 0.485 3.136 -0.724", "H -0.836 2.780 0.424", "H 0.911 -0.405 -2.013", "H 1.266 -1.475 -0.644", "H -0.426 -1.147 -1.091", "H 0.681 -0.570 2.224", "H 1.881 0.746 2.321", "H 0.147 1.085 2.564", "H 4.804 1.661 -0.242", "H 3.985 -0.370 0.763", "H 3.967 -0.120 -1.624", "H -1.940 0.714 1.352", "H -3.054 -1.819 -1.275", "H -2.467 -2.737 -0.187", "H -2.510 0.318 -2.157", "H -2.471 0.113 -0.578", "H -1.555 -1.326 1.128", "H -0.641 -2.617 1.310"], "intermediate 1": ["C 1.321 -0.929 -0.836", "Si 0.629 0.139 0.570", "C -0.776 1.401 0.412", "C 1.292 -0.273 2.294", "O -0.815 -1.223 0.786", "Si -1.707 -1.710 2.039", "O 1.854 1.490 0.216", "O -0.951 0.817 -3.272", "O -1.962 -1.244 -1.611", "O 1.240 2.292 -2.250", "H 1.017 -1.984 -0.771", "H 0.991 -0.542 -1.813", "H 2.423 -0.886 -0.834", "H -1.442 1.326 1.287", "H -0.423 2.440 0.336", "H -1.395 1.185 -0.473", "H 1.371 -1.362 2.438", "H 2.282 0.171 2.482", "H 0.608 0.108 3.073", "H -2.969 -2.353 1.565", "H -1.012 -2.718 2.896", "H -2.110 -0.597 2.952", "H 2.765 1.162 0.203", "H -1.237 0.121 -2.639", "H -0.200 1.283 -2.842", "H -1.723 -2.092 -2.013", "H -1.535 -1.262 -0.703", "H 0.970 3.219 -2.177", "H 1.495 2.023 -1.316"], "saddle 2": ["C 1.356 -0.899 -0.831", "Si 0.753 0.232 0.550", "C -0.746 1.363 0.407", "C 1.304 -0.286 2.274", "O -0.897 -1.356 0.762", "Si -1.772 -1.744 2.048", "O 1.910 1.555 0.232", "O -0.935 0.793 -3.275", "O -1.972 -1.219 -1.601", "O 1.244 2.340 -2.281", "H 1.065 -1.948 -0.692", "H 0.968 -0.563 -1.806", "H 2.457 -0.846 -0.887", "H -1.412 1.229 1.271", "H -0.447 2.422 0.360", "H -1.334 1.134 -0.493", "H 1.336 -1.382 2.374", "H 2.305 0.111 2.510", "H 0.608 0.096 3.040", "H -3.078 -2.380 1.674", "H -1.097 -2.721 2.963", "H -2.130 -0.576 2.918", "H 2.835 1.268 0.226", "H -1.229 0.110 -2.630", "H -0.195 1.273 -2.847", "H -1.805 -2.078 -2.016", "H -1.559 -1.290 -0.674", "H 0.946 3.260 -2.220", "H 1.523 2.102 -1.355"], "the products' complex": ["C 2.095 -2.171 1.552", "Si 1.028 -0.686 1.175", "C 1.950 0.880 1.616", "C -0.592 -0.769 2.105", "O -1.550 0.201 -1.299", "Si -2.875 -0.707 -1.149", "O 0.722 -0.711 -0.465", "O -0.584 1.294 -3.484", "O 1.960 0.981 -2.291", "O -1.415 2.521 -0.010", "H 1.568 -3.110 1.316", "H 2.372 -2.193 2.620", "H 3.027 -2.145 0.963", "H 2.900 0.949 1.059", "H 1.355 1.778 1.383", "H 2.187 0.903 2.694", "H -0.413 -0.803 3.193", "H -1.219 0.112 1.892", "H -1.163 -1.670 1.826", "H -3.671 -0.773 -2.415", "H -2.559 -2.121 -0.777", "H -3.807 -0.196 -0.097", "H -0.183 -0.368 -0.775", "H -0.898 2.210 -3.494", "H -1.013 0.880 -2.673", "H 1.137 1.177 -2.792", "H 1.643 0.364 -1.593", "H -1.463 1.638 -0.478", "H -0.539 2.533 0.401"]}, "run_times": ["search by a learned potential (OrbMol-v2) plus a model of solvation (29 atoms): 916 s on 32 vCPUs (AMD EPYC).", "convergence of saddles, with the descents to their ends, by B3LYP-D4 in C-PCM water, in PySCF, 2 runs (29 atoms): 561 to 740 s each on 8 vCPUs (AMD EPYC, Intel Xeon).", "relaxation of the lowest candidates by B3LYP-D4 in C-PCM water, in PySCF, 4 runs (29 atoms): 48 to 411 s each on 8 vCPUs (AMD EPYC, Intel Xeon).", "vibrations by B3LYP-D4 in C-PCM water, in PySCF, 6 runs (18 to 29 atoms): 165 to 1,244 s each on 16 vCPUs (AMD EPYC).", "search by a learned potential (OrbMol-v2) plus a model of solvation, 3 runs (11 to 18 atoms): 20 to 298 s each on 16 vCPUs (AMD EPYC, Intel Xeon).", "relaxation of the lowest candidates by B3LYP-D4 in C-PCM water, in PySCF, 5 runs (3 to 18 atoms): 17 to 288 s each on 4 vCPUs (AMD EPYC).", "vibrations by B3LYP-D4 in C-PCM water, in PySCF, 4 runs (3 to 15 atoms): 7 to 264 s each on 4 vCPUs (AMD EPYC).", "search by a learned potential (OrbMol-v2) plus a model of solvation, 2 runs (3 to 6 atoms): 10 to 18 s each on 4 vCPUs (AMD EPYC).", "def2-TZVPD single points in PySCF, in four functionals in SMD water, and in ωB97M-V also in C-PCM and a vacuum, 10 runs (3 to 29 atoms): 18 to 928 s each on 4 vCPUs (AMD EPYC, Intel Xeon)."]}